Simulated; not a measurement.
{"formula": "NiPdV2O8", "space_group": "P-3m1", "property": "magnetic ground state among collinear orders", "method": {"name": "r²SCAN+U (U = 2.4 eV on Ni and 1 eV on V)", "program": "dft", "known_error": "On oxides and halides with a U in our tests, it told rightly whether a magnet has a net moment or is an antiferromagnet in 158 of 184, missed measured ordered moments by 0.3 μB on average, and gave an order to 10 of 11 that really have none. Its competing phases and elements may have used any of our builds. Put on one zero, their energies agreed within 0.13 meV per atom in nine of ten, but about one magnetic run in fifty ended in another state."}, "notes": ["The moments are spins alone, and a site's is that within a sphere whose radius is about 0.4 of its atom's shortest bond.", "In our tests on oxides of divalent Mn or Ni, the gap in r²SCAN with a U was mostly too narrow, by up to 1.8 eV."], "caution": "Some of these results are doubtful; see the notes after them.", "structure": {"cell": {"a": 5.577, "c": 5.512}, "sites": [["Ni", "1a", 0, 0, 0], ["Pd", "1b", 0, 0, 0.5], ["V", "2d", "1/3", "2/3", 0.1947], ["O", "2d", "1/3", "2/3", 0.9075], ["O", "6i", 0.154, 0.846, 0.2631]], "relaxed_in": "r²SCAN+U (U = 2.4 eV on Ni and 1 eV on V)", "starting_structure": "a calculated one from the Alexandria database"}, "values": {"magnetic_order": "ferromagnetic", "kind_of_order_is_decided_in_this_method": false, "net_moment_μB_per_formula_unit": 2.0, "magnetisation_T": 0.16, "site_moments_μB": {"Ni": 1.7}, "list_of_orders": [{"order": "spins opposed in all of the Ni–Ni pairs at 5.51 Å and none at 5.58 Å", "energy_meV_per_magnetic_atom": -0.2}, {"order": "parallel spins", "energy_meV_per_magnetic_atom": 0}, {"order": "spins opposed in all of the Ni–Ni pairs at 5.51 Å and 2/3 at 5.58 Å", "energy_meV_per_magnetic_atom": 0.0}, {"order": "spins opposed in none of the Ni–Ni pairs at 5.51 Å and 2/3 at 5.58 Å", "energy_meV_per_magnetic_atom": 0.2}]}, "ground_state": {"method": "r²SCAN+U", "program": "dft", "energy_above_hull_meV_per_atom": 133}, "notes_on_the_results": {"notes": ["By their coarse meshes of k-points, the list's energies can be several meV off.", "The lowest orders that were compared lie within 1 meV per magnetic atom of each other, so in this method the crystal would order only below about 10 K, if at all, unless other pairs of spins couple more strongly.", "The magnetic order is undecided, since the lowest states are too close to rank with confidence. One of them has opposed spins and no net moment, and the values are for another.", "No state is clearly lower than this one, of those found from five collinear starts. The list's distances and energies, per Ni, are from rougher runs with fewer k-points, on the structure relaxed from parallel spins. With the full k-points, and relaxed only where that promised a gain, the best other state lies 0.2 meV per Ni lower. That is so slight that parallel spins are shown by convention. The gap depends on the order: in r²SCAN+U and on the same k-points, another state, with opposed spins and no net moment, has a gap that is 0.08 eV wider. The list leaves out the state without moments, which lies at +2544."]}}